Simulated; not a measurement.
{"formula": "Sc2RhAs2", "space_group": "P6_3/mmc", "property": "Bader charges", "method": {"name": "r²SCAN, with Bader's analysis of the density", "program": "our DFT code", "known_error": "In our tests on over 100 crystals, our DFT code's and VASP's mean charges of an element differed by 0.01 e in the median, and by about 0.3 e at most, in perchlorates, where our DFT code's match a calculation with all the electrons."}, "notes": ["Sites are numbered by element in the order of the structure's list, and are given only where an element's atoms differ by 0.05 e or more.", "A Bader charge is not an oxidation state: in a salt it's usually smaller, and in an alloy it also counts how the atoms share the space.", "Our own script averages the atoms' charges, and gives any maximum of the density on a bond between two like atoms of a non-metal or metalloid to those atoms.", "Electrons between the atoms, as in an electride, count as an atom's unless the density has a maximum there."], "values": {"mean_charges_e": {"Sc": 1.62, "Rh": -0.87, "As": -1.19}, "charges_of_unlike_sites_e": {"As1": -1.51, "As2": -0.87}, "mean_basin_volumes_Å3": {"Sc": 11.1, "Rh": 18.9, "As": 25.0}}, "structure": {"cell": {"a": 4.214, "c": 11.844}, "sites": [["Sc", "4f", "1/3", "2/3", 0.6148], ["Rh", "2b", 0, 0, 0.25], ["As", "2a", 0, 0, 0], ["As", "2c", "1/3", "2/3", 0.25]], "relaxed_in": "r²SCAN", "starting_structure": "a calculated one from the Alexandria database"}, "ground_state": {"method": "r²SCAN", "program": "our DFT code", "energy_above_hull_meV_per_atom": 105, "magnetic_order": "none"}, "run_times": {"this_property": ["Our DFT code, r²SCAN single point with Bader charges (10 atoms, 720 k-points): 26 s on 4 vCPUs (AMD EPYC)."]}}